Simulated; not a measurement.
{"formula": "La3SnO", "space_group": "Imm2", "property": "Mössbauer parameters", "of": {"nucleus": "119Sn"}, "method": {"name": "r²SCAN+rVV10", "program": "dft", "known_error": "In our tests its isomer shifts missed 27 measured ones by 0.12 mm/s on average, and its splittings were typically a quarter off, and too large for tin(II)."}, "notes": ["The parameters are for atoms at rest. Velocities are for the γ ray of 23.87 keV. The splitting has the sign of eQVzz, for the excited level's tabulated quadrupole moment Q of −132 mb (Stone, IAEA, INDC(NDS)-0833, 2021).", "The hyperfine field rests on the calculated magnetic order, leaves out its orbital and dipolar parts, and isn't given as a value. At Sb in Pd₂MnSb it was 15% too large (Phys. Rev. C 13, OSTI 7362589).", "The isomer shift is against CaSnO₃ or SnO₂, from the density at the nucleus by a straight line that is fitted to the measured shifts of 27 sites. How well it ranks similar crystals hasn't been tested.", "Spin–orbit coupling is left out, which can move the gradients at and beside Sn. In our tests it moved some heavy elements' by next to nothing, and Bi's in Bi₂Se₃ by over half.", "The gradients are those of the magnetic state, whose order, uneven filling of the orbitals or slight distortion can give a site a gradient or an asymmetry that the structure's symmetry forbids."], "caution": "The crystal's structure or ground state is in some doubt; see the notes after the results.", "values": {"sites": {"Sn": {"isomer_shift_mm_per_s": 1.89, "quadrupole_splitting_mm_per_s": 0.63, "Vzz_1e21_V_per_m2": -7.57, "asymmetry": 0.19, "Vzz_axis": "along a", "contact_hyperfine_field_T": null}}}, "structure": {"cell": {"a": 4.325, "b": 5.219, "c": 12.352}, "sites": [["La", "2a", 0, 0, 0], ["La", "2a", 0, 0, 0.4246], ["La", "2b", 0, 0.5, 0.2048], ["Sn", "2b", 0, 0.5, 0.7055], ["O", "2b", 0, 0.5, 0.0114]], "relaxed_in": "r²SCAN+rVV10", "starting_structure": "a calculated one from the Alexandria database"}, "ground_state": {"method": "r²SCAN+rVV10", "program": "dft", "energy_above_hull_meV_per_atom": 86, "magnetic_order": "ferromagnetic", "kind_of_order_is_decided_in_this_method": false}, "notes_on_the_results": {"notes": ["At Sn the calculation gives a contact hyperfine field of −0.9 T, counted as positive along the crystal's net spin moment.", "By Löwdin's projections, Sn's valence shell holds 1.39 s and 3.08 p electrons, of which the p orbital along the axis of Vzz holds 1.04 electrons, and the two across it 1.02 each on average. These counts move charge from anions to cations, so they compare only between sites with like neighbours, and to about 0.03 electron. In our tests an imbalance of under 0.2 electron followed the gradient poorly. In a few test crystals an s electron was worth about +3.6 mm/s of shift, and a p electron −0.4.", "The remaining notes are on the crystal's structure and ground state.", "The crystal lies 86 meV per atom above another structure of this formula, one from Alexandria in space group Pm-3m.", "DFT often gives a metal weak moments that the real one lacks, so this one's may not be real."]}, "run_times": {"this_property": ["r²SCAN+rVV10 single point with electric field gradients, 2 runs (5 atoms, spin-polarised): 41 s (1,296 k-points) and 2.4 min (3,000 k-points) on 16 vCPUs (AMD EPYC).", "r²SCAN+rVV10 single point (5 atoms, 648 k-points, spin-polarised): 39 s on 16 vCPUs (AMD EPYC).", "Together these used 60 vCPU-minutes."]}}